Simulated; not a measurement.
{"formula": "Na2Mg(SO3)2·2H2O", "space_group": "P-1", "property": "orbital make-up of the electronic states", "method": {"name": "r²SCAN+rVV10, with Löwdin's projections of the states", "program": "our DFT code", "known_error": "In our tests on 61 crystals, our DFT code and VASP agreed within 0.05 eV on a centre and 1 point on a share nine times in ten, but another choice of orbitals often changes a share by 10 to 60% of itself, and typically moves a centre by 0.1 eV, or by 0.3 for an early metal's d and 0.7 for a metal's p."}, "notes": ["Our DFT code projects the states on free atoms' orbitals, made orthogonal by Löwdin's method, and our own script averages over energy, so counts and shares are approximate.", "A shell's centre is the mean energy of the middle 80% of its filled states, over all its element's atoms, and its marks are the means around their 10% and 90% points. Its count includes its share of the bonds, so a formally empty shell has one too.", "What a shell has below the lowest energy that is counted, as in the 2s bands of N, O and F, is left out, so its count can be short.", "Energies are from the valence-band top, and states are counted down to −12 eV. A shell may have gaps between its marks, so its centre is a mean and needn't be a level. Weight in a distant band can pull a mark far out, and the centre too.", "The shares of the highest filled and the lowest empty state are means over any states that are degenerate with them. Those within 0.3 eV can differ, since a flatter band nearby can outweigh that state.", "The remaining notes are on the crystal's structure and ground state.", "The gap in r²SCAN+rVV10 is typically 20 to 30% too narrow, by our tests."], "caution": "Some of these results are doubtful; see the notes after them.", "structure": {"cell": {"a": 5.164, "b": 5.786, "c": 7.448, "alpha": 103.07, "beta": 109.42, "gamma": 106.35}, "sites": [["Na", "2i", 0.1571, 0.4933, 0.8228], ["Mg", "1a", 0, 0, 0], ["H", "2i", 0.2295, 0.2624, 0.3961], ["H", "2i", 0.3562, 0.4585, 0.2999], ["S", "2i", 0.424, 0.0962, 0.7572], ["O", "2i", 0.1792, 0.307, 0.2719], ["O", "2i", 0.2333, 0.7986, 0.14], ["O", "2i", 0.3434, 0.185, 0.9359], ["O", "2i", 0.3553, 0.2723, 0.6376]], "relaxed_in": "r²SCAN+rVV10", "starting_structure": "a calculated one from the Materials Project"}, "values": {"filled_shells": {"H 1s": {"electrons_per_atom": 0.4, "centre_eV": -7.71, "lower_mark_eV": -9.2, "upper_mark_eV": -4.8}, "S 3p": {"electrons_per_atom": 2.1, "centre_eV": -4.97, "lower_mark_eV": -7.0, "upper_mark_eV": -0.2}, "O 2p": {"electrons_per_atom": 5.0, "centre_eV": -3.6, "lower_mark_eV": -7.6, "upper_mark_eV": -1.0}}, "shares_within_0.3_eV_of_the_valence_band_top_percent": {"O 2p": 59, "S 3p": 21, "H 1s": 1, "the rest": 19}, "shares_within_0.3_eV_of_the_conduction_band_bottom_percent": {"S 3p": 21, "O 2p": 13, "H 1s": 9, "the rest": 57}, "shares_of_the_highest_filled_state_percent": {"O 2p": 61, "S 3p": 20, "H 1s": 1, "the rest": 19}, "shares_of_the_lowest_empty_state_percent": {"S 3p": 12, "H 1s": 10, "O 2p": 9, "the rest": 69}}, "ground_state": {"method": "r²SCAN+rVV10", "program": "our DFT code", "energy_above_hull_meV_per_atom": 55, "magnetic_order": "none"}, "notes_on_the_results": {"notes": ["The rest of the states lies in shells that aren't named, such as most elements' outer s, or in no orbital, as between the atoms. At the conduction-band bottom it is so large that the named shells are a poor description. Most metals' empty p shells aren't projected on, so their neighbours' counts and shares take in part of that weight."]}, "run_times": {"this_property": ["Our DFT code, r²SCAN+rVV10 single point with density of states (17 atoms, 120 k-points, 1,188-point k-mesh for the density of states): 53 s on 16 vCPUs (AMD EPYC)."]}}